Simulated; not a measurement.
{"formula": "TiP4O12", "space_group": "C2/c", "property": "spin–orbit splittings at the band edges", "method": {"name": "r²SCAN with spin–orbit coupling", "program": "dft", "known_error": "In our tests on 11 semiconductors with no atom heavier than tellurium, r²SCAN's split-off energies were typically 5% under the measured ones (in Carrier and Wei, arXiv:cond-mat/0403409), while its gaps are usually too narrow, and its spin splittings have had only one test against measurement (Sakano et al., arXiv:1205.3005)."}, "notes": ["The bands, and so the gap, were made self-consistent with spin–orbit coupling, with no atom moved.", "The crystal has an inversion, which with time reversal keeps every level twofold, so no band's spins are split.", "Coordinates of k are in the reciprocal axes of the conventional cell.", "The remaining notes are on the crystal's structure and ground state.", "The gap in r²SCAN is typically 20 to 30% too narrow, by our tests."], "caution": "The crystal's structure or ground state is in some doubt; see the notes after the results.", "values": {"r²SCAN_gap_without_the_coupling_eV": 2.93, "r²SCAN_gap_with_the_coupling_eV": 2.93, "valence_top_at": "zone-boundary point k = (0, 1, 0)", "conduction_bottom_at": "near k = (0, 0.67, 0)", "valence_spin_splitting_meV": 0, "valence_spin_splitting_coefficient_α_eV_Å": 0, "conduction_spin_splitting_meV": 0, "conduction_spin_splitting_coefficient_α_eV_Å": 0}, "structure": {"cell": {"a": 8.074, "b": 11.381, "c": 9.364, "beta": 94.24}, "sites": [["Ti", "4e", 0, 0.1165, 0.25], ["P", "8f", 0.046, 0.3277, 0.0349], ["P", "8f", 0.2428, 0.0318, 0.532], ["O", "8f", 0.0046, 0.2877, 0.6084], ["O", "8f", 0.103, 0.2404, 0.1518], ["O", "8f", 0.0976, 0.4066, 0.3963], ["O", "8f", 0.1374, -0.0018, 0.6507], ["O", "8f", 0.1612, 0.1071, 0.415], ["O", "8f", 0.1972, 0.4195, 0.0472]], "relaxed_in": "r²SCAN", "starting_structure": "a calculated one from the Materials Project"}, "ground_state": {"method": "r²SCAN", "program": "dft", "energy_above_hull_meV_per_atom": 39, "magnetic_order": "none"}, "notes_on_the_results": {"notes": ["Without the coupling, neither edge is a threefold level that lies clear of the other bands, so no split-off energy is given.", "The remaining notes are on the crystal's structure and ground state.", "Another structure of this formula, one from the Materials Project in space group Pbcn, lies 21 meV per atom below the crystal."]}, "run_times": {"this_property": ["r²SCAN+SOC single point with band energies (34 atoms, 24 k-points, with a search for the band edges over many further k-points): 29 s on 16 vCPUs (AMD EPYC)."]}}